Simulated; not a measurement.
{"formula": "BaSn2S4", "space_group": "Pnma", "property": "orbital make-up of the electronic states", "method": {"name": "r²SCAN+rVV10, with Löwdin's projections of the states", "program": "our DFT code", "known_error": "In our tests on 61 crystals, our DFT code and VASP agreed within 0.05 eV on a centre and 1 point on a share nine times in ten, but another choice of orbitals often changes a share by 10 to 60% of itself, and typically moves a centre by 0.1 eV, or by 0.3 for an early metal's d and 0.7 for a metal's p."}, "notes": ["Our DFT code projects the states on free atoms' orbitals, made orthogonal by Löwdin's method, and our own script averages over energy, so counts and shares are approximate.", "A shell's centre is the mean energy of the middle 80% of its filled states, over all its element's atoms, and its marks are the means around their 10% and 90% points. Its count includes its share of the bonds, so a formally empty shell has one too.", "Energies are from the valence-band top, and states are counted down to −17 eV. A shell may have gaps between its marks, so its centre is a mean and needn't be a level. Weight in a distant band can pull a mark far out, and the centre too.", "The shares of the highest filled and the lowest empty state are means over any states that are degenerate with them. Those within 0.3 eV can differ, since a flatter band nearby can outweigh that state.", "The rest of the states lies in shells that aren't named, such as most elements' outer s, or in no orbital, as between the atoms. Most metals' empty p shells aren't projected on, so their neighbours' counts and shares take in part of that weight.", "The empty d shell of Ba is projected on for the shares, and not for the counts.", "The d shell of Ba is wide enough to take in part of the neighbours' states, so its weight in the filled states can be too high.", "These states are calculated without spin–orbit coupling, which would split Ba 5p and Sn 5p.", "The remaining notes are on the crystal's structure and ground state.", "The gap in r²SCAN+rVV10 is typically 20 to 30% too narrow, by our tests."], "values": {"filled_shells": {"Ba 5p": {"electrons_per_atom": 6.0, "centre_eV": -12.71, "lower_mark_eV": -13.5, "upper_mark_eV": -11.9}, "Sn 5s": {"electrons_per_atom": 1.5, "centre_eV": -6.47, "lower_mark_eV": -12.7, "upper_mark_eV": -0.4}, "Sn 5p": {"electrons_per_atom": 1.8, "centre_eV": null, "lower_mark_eV": null, "upper_mark_eV": -2.5}, "S 3p": {"electrons_per_atom": 4.9, "centre_eV": -2.6, "lower_mark_eV": -5.2, "upper_mark_eV": -1.3}}, "shares_within_0.3_eV_of_the_valence_band_top_percent": {"S 3p": 64, "Sn 5s": 28, "Ba 5d": 4, "Sn 5p": 2, "the rest": 3}, "shares_within_0.3_eV_of_the_conduction_band_bottom_percent": {"S 3p": 33, "Sn 5s": 28, "Sn 5p": 13, "Ba 5d": 12, "the rest": 14}, "shares_of_the_highest_filled_state_percent": {"S 3p": 68, "Sn 5s": 27, "Sn 5p": 3, "the rest": 2}, "shares_of_the_lowest_empty_state_percent": {"S 3p": 29, "Sn 5s": 28, "Ba 5d": 16, "Sn 5p": 14, "the rest": 13}}, "structure": {"cell": {"a": 14.942, "b": 8.839, "c": 6.649}, "sites": [["Ba", "4c", 0.2287, 0.25, 0.4689], ["Sn", "4a", 0, 0, 0], ["Sn", "4c", 0.419, 0.25, 0.9047], ["S", "4c", 0.0642, 0.25, 0.7548], ["S", "4c", 0.4219, 0.25, 0.2621], ["S", "8d", 0.1563, 0.5375, 0.2546]], "relaxed_in": "r²SCAN+rVV10", "starting_structure": "a calculated one from the Alexandria database"}, "ground_state": {"method": "r²SCAN+rVV10", "program": "our DFT code", "energy_above_hull_meV_per_atom": 102, "magnetic_order": "none"}, "notes_on_the_results": {"notes": ["Part of Sn 5p lies far down, among the s bands, which pull its lower mark down to −13.0 eV, and can pull its centre too, which comes out at −5.45 eV, so neither is given as a value.", "The highest energy at which Ba 5p holds most of the states is −12.41 eV, with no empty range between that and the next filled states."]}, "run_times": {"this_property": ["Our DFT code, r²SCAN+rVV10 single point with density of states, 2 runs (28 atoms, 36 k-points, 252-point k-mesh for the density of states): 1.8 to 2.1 min each on 16 vCPUs (AMD EPYC).", "Of these, the runs added for the analysis of the shells (methods run: r²SCAN+rVV10) used 28 vCPU-minutes.", "Of these, the runs added for the analysis of the band edges (methods run: r²SCAN+rVV10) used 33 vCPU-minutes.", "A calculation may also rest on runs that weren't added for it."]}}